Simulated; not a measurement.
{"formula": "Hf2Zr2N3", "space_group": "C2/m", "property": "orbital make-up of the electronic states", "method": {"name": "r²SCAN, with Löwdin's projections of the states", "program": "our DFT code", "known_error": "In our tests on 61 crystals, our DFT code and VASP agreed within 0.05 eV on a centre and 1 point on a share nine times in ten, but another choice of orbitals often changes a share by 10 to 60% of itself, and typically moves a centre by 0.1 eV, or by 0.3 for an early metal's d and 0.7 for a metal's p."}, "notes": ["Our DFT code projects the states on free atoms' orbitals, made orthogonal by Löwdin's method, and our own script averages over energy, so counts and shares are approximate.", "A shell's centre is the mean energy of the middle 80% of its filled states, over all its element's atoms, and its marks are the means around their 10% and 90% points. Its count includes its share of the bonds, so a formally empty shell has one too.", "What a shell has below the lowest energy that is counted, as in the 2s bands of N, O and F, is left out, so its count can be short.", "Energies are from the Fermi level, and states are counted down to −12 eV. A shell may have gaps between its marks, so its centre is a mean and needn't be a level. Weight in a distant band can pull a mark far out, and the centre too.", "Densities of states are of both spins, and are converged to about 5%, except beside narrow peaks and in dips. Those at the Fermi level are averaged over about 0.1 eV, so beside a steep edge they take in its tail.", "The rest of the states lies in shells that aren't named, such as most elements' outer s, or in no orbital, as between the atoms. Most metals' empty p shells aren't projected on, so their neighbours' counts and shares take in part of that weight.", "These states are calculated without spin–orbit coupling, which would split Hf 5d."], "structure": {"cell": {"a": 10.787, "b": 3.247, "c": 5.536, "beta": 102.08}, "sites": [["Hf", "4i", 0.132, 0, 0.3644], ["Zr", "4i", 0.3755, 0, 0.1289], ["N", "2a", 0, 0, 0], ["N", "4i", 0.2506, 0, 0.7487]], "relaxed_in": "r²SCAN", "starting_structure": "a calculated one from the Alexandria database"}, "values": {"filled_shells": {"Hf 5d": {"electrons_per_atom": 2.6, "centre_eV": -3.25, "lower_mark_eV": -6.5, "upper_mark_eV": -0.5}, "Zr 4d": {"electrons_per_atom": 2.6, "centre_eV": -3.52, "lower_mark_eV": -6.6, "upper_mark_eV": -0.6}, "N 2p": {"electrons_per_atom": 4.1, "centre_eV": -5.5, "lower_mark_eV": -6.9, "upper_mark_eV": -4.1}}, "states_at_the_fermi_level_per_eV_per_atom": 0.35, "mean_states_per_eV_per_atom_in_ranges_from_the_fermi_level": {"−1.5 to 0 eV": 0.32, "−0.3 to 0 eV": 0.4, "0 to 0.3 eV": 0.35, "0 to 1.5 eV": 0.43}, "shares_at_the_fermi_level_percent": {"Hf 5d": 46, "Zr 4d": 36, "N 2p": 12, "the rest": 7}, "states_at_the_fermi_level_per_eV_per_atom_of_its_element": {"Hf 5d": 0.56, "Zr 4d": 0.43, "N 2p": 0.099}}, "ground_state": {"method": "r²SCAN", "program": "our DFT code", "energy_above_hull_meV_per_atom": 31, "magnetic_order": "none"}, "notes_on_the_results": {"notes": ["Within 1.5 eV of the Fermi level the density of states, per eV and atom and averaged over about 0.1 eV, is highest (0.55) at the upper end of that range. Within 1.5 eV of the Fermi level it is lowest (0.26) at −0.50 eV."]}, "run_times": {"this_property": ["Our DFT code, r²SCAN single point with density of states (7 atoms, 847 k-points, 5,292-point k-mesh for the density of states): 28 s on 16 vCPUs (AMD EPYC)."]}}